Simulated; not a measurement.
{"formula": "GeIrSe", "space_group": "P2_1", "property": "point defect", "of": {"defect": "P on Se's site", "site": ["Se", "2a", 0.3368, 0.2591, 0.9382]}, "method": {"name": "r²SCAN supercell at one k-point, searched from several starting structures in PBEsol, corrected for its size, and set against HSE06's band edges", "program": "VASP 6.6.1, with our DFT code for the band edges and the permittivity, and pydefect 0.10.1 for the correction", "known_error": "Twenty-four acceptors' levels were 0.26 eV from measured ones on average, and mostly too deep; formation energies were 0.5 eV off for Schottky and Frenkel pairs, nearly all in halides, and a like calculation of neutral oxygen vacancies was 0.8 eV off."}, "notes": ["Charges from +1 to −1 were calculated, in a supercell of 72 atoms whose images lie 11.5 Å apart. There, at one mean-value k-point, away from Γ, VASP relaxed nine defect structures with PBEsol, and then, with r²SCAN, the best at each charge that the defect held. A relaxation stops, often at its first step in the second functional, once it is predicted to gain under 4 meV more in the first or 8 meV in the second, and that gain is counted. One that runs out of steps may have up to 50 meV left. The size correction (after Kumagai and Oba) uses a static permittivity of 24 to 25 by axis. Of two sites it is on the one that is lowest at a charge of −1, by 0.05 eV in PBEsol. Its other charges were started only there, and on another site its levels may differ.", "This method can miss carriers that trap themselves on low-spin Co in its oxides, so it may miss one on Ir here, and a shallow level may in truth be deep.", "Only the nearest neighbours are listed, so longer bonds may be left out.", "The remaining notes are on the crystal's structure and ground state.", "With spin–orbit coupling a gap in r²SCAN is usually too narrow, so it needn't be nearer the real one than the gap without."], "values": {"host_band_gap_eV": 1.35, "stable_charges": [0, -1], "transition_levels": [{"charges": "0/-1", "above_valence_band_eV": 0.01, "below_conduction_band_eV": 1.34, "kind": "shallow acceptor"}], "formation_energy_with_fermi_level_at_valence_band_top_eV": {"0": 1.5, "-1": 1.52}, "formation_energy_with_fermi_level_in_mid_gap_eV": 0.84, "growth_for_these_energies": {"favours_the_defect": "most", "chemical_potentials_from_elements_at_0_K_eV": {"P": -1.55, "Se": -0.72}, "in_equilibrium_with": ["elemental Ir", "solid Ge₃Ir₂Se₃ from the Materials Project", "solid IrGe from the Materials Project", "solid IrPSe from our own calculations"]}}, "structure": {"cell": {"a": 6.167, "b": 6.13, "c": 6.267, "beta": 113.92}, "sites": [["Ge", "2a", 0.1481, 0, 0.1285], ["Ge", "2a", 0.345, 0.494, 0.4279], ["Ir", "2a", 0.2708, 0.139, 0.5432], ["Ir", "2a", 0.2771, 0.64, 0.0442], ["Se", "2a", 0.1539, 0.7529, 0.6243], ["Se", "2a", 0.3368, 0.2591, 0.9382]], "relaxed_in": "r²SCAN", "starting_structure": "a calculated one from the Alexandria database"}, "ground_state": {"method": "r²SCAN", "program": "our DFT code", "energy_above_hull_meV_per_atom": 43, "magnetic_order": "none"}, "notes_on_the_results": {"notes": ["Aligned by the mean electrostatic potential, HSE06's valence-band top lies 0.24 eV below r²SCAN's, and its conduction-band bottom 0.16 eV above r²SCAN's, whose gap is 0.96 eV with the supercell's settings. These values leave out spin–orbit coupling, which narrows the ground state's gap by 0.14 eV. Unless it is said below, a deep level stays put while those edges move, so its depth changes by that edge's shift.", "The level (0/−1) is shallow: no deeper state of its hole was found by a search that began in PBEsol, and a hydrogen-like model with a calculated band mass of 0.63 free-electron masses binds it by roughly 0.015 eV.", "At a charge of −1, it has 3 Ir at 2.36 to 2.41 Å and 1 Ge at 2.43 Å, where Se had 3 Ir at 2.45 to 2.49 Å and 1 Ge at 2.53 Å.", "These energies put the crystal 2 meV per atom above its competing phases of other formulas, which is within the functional's error, so it is taken as level with them, which narrows the chemical potentials' range or fixes them.", "The remaining notes are on the crystal's structure and ground state.", "The crystal lies 43 meV per atom above another structure of this formula, one built by analogy with a form of IrGeAs, in space group P2_1/c.", "At its size, the gap in r²SCAN is typically 20 to 40% too narrow, by our tests, and can be under half the real one."]}, "run_times": {"this_property": ["Our DFT code, r²SCAN single point (12 atoms, 48 k-points): 11 s on 4 vCPUs (AMD EPYC).", "Our DFT code, HSE06 single point with band energies (12 atoms, 72 k-points, bands at 7 k-points): 3.8 min on 16 vCPUs (AMD EPYC).", "Our DFT code, r²SCAN single point with band energies (12 atoms, 96 k-points, bands at 4 k-points): 20 s on 4 vCPUs (AMD EPYC).", "Our DFT code, r²SCAN DFPT Γ-point phonons, permittivity and Born charges with their ground state (12 atoms, 5×5×5 k-mesh, further k-points of its own for the field's response): 2.1 min on 16 vCPUs (AMD EPYC).", "pydefect, finite-size charge corrections, 8 runs: 2 to 4 s each on 4 vCPUs (AMD EPYC), summing to 18 s.", "Its runs, timed or not, include those on the perfect crystal, and any on an element, but not those behind its hull of competing phases."]}}